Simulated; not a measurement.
{"formula": "TiMnRhGa", "space_group": "I-4m2", "property": "a calculation that gave no result", "of": {"calculation": "magnetocrystalline anisotropy", "settings": {"functional": "r2SCAN", "self-consistent": false}}, "method": {"name": "magnetocrystalline anisotropy, for the crystal as relaxed in r²SCAN", "program": "dft"}, "notes": ["The remaining notes are on the crystal's structure and ground state.", "r²SCAN can choose the wrong magnetic order, or give one to a crystal that really has none."], "caution": "The crystal's structure or ground state is in some doubt; see the notes after the results.", "structure": {"cell": {"a": 4.423, "c": 5.845}, "sites": [["Ti", "2a", 0, 0, 0], ["Mn", "2c", 0, 0.5, 0.25], ["Rh", "2d", 0, 0.5, 0.75], ["Ga", "2b", 0, 0, 0.5]], "relaxed_in": "r²SCAN", "starting_structure": "a calculated one from the Open Quantum Materials Database"}, "ground_state": {"method": "r²SCAN", "program": "dft", "energy_above_hull_meV_per_atom": 28, "magnetic_order": "antiferromagnetic"}, "notes_on_the_results": {"notes": ["The anisotropy is not settled, since the spins' response to spin–orbit coupling comes out unstable. An unstable response may be the method's fault, or the calculated collinear order may be no minimum.", "The remaining notes are on the crystal's structure and ground state.", "The crystal's relaxation began in space group F-43m with 4 atoms in the primitive cell, and didn't keep that symmetry.", "Calculated moments can open a gap as narrow as this crystal's in one that is really a metal, as r²SCAN's do in TaSe₂, though a real gap may also be wider."]}, "run_times": {"this_calculation": ["r²SCAN single point with force-theorem magnetic anisotropy, stopped by an error, 3 runs (16 atoms, 75 k-points, spin-polarised): 34 to 60 s each on 16 vCPUs (AMD EPYC), summing to 2.3 min."]}}